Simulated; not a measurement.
{"formula": "CaYCuTeSe2", "space_group": "Cmcm", "property": "point defect", "of": {"defect": "La on Ca's site"}, "method": {"name": "DD-RSH-CAM supercell at one k-point, with the atoms held where r²SCAN+rVV10 left them after a search in PBEsol, and corrected for its size", "program": "VASP 6.6.1, with our DFT code for the band gap and the permittivities, and pydefect 0.10.1 for the correction", "known_error": "Seventeen donors' levels were 0.19 eV from measured ones on average, but the six deeper than 0.1 eV were 0.4 off and the worst 1.7."}, "notes": ["Charges from +1 to −1 were calculated, in a supercell of 60 atoms whose images lie 11.1 Å apart. There, at one mean-value k-point, away from Γ, VASP relaxed ten defect structures with PBEsol, and then, with r²SCAN+rVV10, the best at each charge that the defect held. A relaxation stops, often at its first step in the second functional, once it is predicted to gain under 4 meV more in the first or 8 meV in the second, and that gain is counted. One that runs out of steps may have up to 50 meV left. The size correction (after Kumagai and Oba) uses a static permittivity of 13.1 to 17.3 by axis.", "The remaining notes are on the crystal's structure and ground state.", "r²SCAN+rVV10 puts Cu's and Ag's filled d levels too high, so such a compound's gap is typically 0.6 to 1.1 eV too narrow, and can close."], "caution": "Some of these results are doubtful; see the notes after them.", "structure": {"cell": {"a": 4.034, "b": 13.549, "c": 11.07}, "sites": [["Ca", "4c", 0, 0.2187, 0.25], ["Y", "4a", 0, 0, 0], ["Cu", "4c", 0, 0.5242, 0.25], ["Te", "4c", 0, 0.9013, 0.25], ["Se", "8f", 0, 0.3648, 0.5766]], "relaxed_in": "r²SCAN+rVV10", "starting_structure": "a calculated one from the Open Quantum Materials Database"}, "values": {}, "ground_state": {"method": "r²SCAN+rVV10", "program": "our DFT code", "energy_above_hull_meV_per_atom": 41, "magnetic_order": "none"}, "notes_on_the_results": {"notes": ["VASP then ran DD-RSH-CAM on three of the defect's structures and on the perfect cell, with the atoms held. Those are the states that were stable in r²SCAN or might become so, with any other spin that lay lowest in PBEsol but that neither of the two could hold, and the hybrid hasn't tested any other charge. The valence-band top is the perfect cell's highest level, moved by r²SCAN's step from its k-point to the true top, and the gap of 1.7 eV is DD-RSH-CAM's by our DFT code. These values leave out spin–orbit coupling, which narrows the ground state's gap by 0.07 eV. DD-RSH-CAM's share of exact exchange falls from 100% at short range to 14% at long range, which is the inverse of the crystal's electronic permittivity, and is half way between at 0.4 Å. In our tests DD-RSH-CAM gives Cu₂O its measured gap, but makes those of CuCl, CuBr and CuI 0.5 to 0.8 eV too wide.", "Its levels in DD-RSH-CAM aren't settled, since at a charge of 0 a carrier has a wide orbital, which in so small a cell gains up to 0.2 eV too much by exchange with itself.", "Counting from the valence-band top, the study from r²SCAN+rVV10's energies, in HSE06's gap of 1.5 eV, has (+1/0) shallow, about 0.045 eV from the conduction-band bottom by a hydrogen-like model.", "These further numbers aren't settled. By DD-RSH-CAM's own states, at +1, 0 and −1, (+1/0) lies 0.06 eV below the conduction-band bottom. The energy of so spread an electron depends on the cell. At its one k-point, the perfect crystal's lowest empty level lies 0.45 eV above the conduction-band bottom, and the electron gains up to 0.22 eV by exchange with itself."]}, "run_times": {"this_property": ["Our DFT code, r²SCAN DFPT permittivity and Born charges with their ground state (12 atoms, 96 k-points, further k-points of its own for the field's response): 83 s on 16 vCPUs (AMD EPYC).", "Our DFT code, RPA@r²SCAN dielectric matrix at one q-point with its ground state (12 atoms, 3 k-points, 1,262 empty bands, 150 eV screening cutoff): 30 s on 16 vCPUs (AMD EPYC).", "Our DFT code, DD-RSH-CAM single point (12 atoms, 81 k-points): 2.2 min on 16 vCPUs (AMD EPYC).", "Our DFT code, DD-RSH-CAM's screened stand-in single point with band energies (12 atoms, 81 k-points, bands at 1 k-point): 2.5 min on 16 vCPUs (AMD EPYC).", "Our DFT code, r²SCAN single point, 2 runs (12 atoms): 12 s (40 k-points) and 36 s (144 k-points) on 4 vCPUs (AMD EPYC).", "Our DFT code, r²SCAN single point with band energies, 2 runs (12 atoms, 40 k-points): 16 s (bands at 4 k-points) and 27 s (bands at 52 k-points) on 4 vCPUs (AMD EPYC).", "Our DFT code, HSE06 single point with band energies (12 atoms, 81 k-points, bands at 1 k-point): 2.6 min on 16 vCPUs (AMD EPYC).", "Our DFT code, r²SCAN single point with band energies (12 atoms, 96 k-points, bands at 4 k-points): 21 s on 4 vCPUs (Intel Xeon).", "Our DFT code, r²SCAN DFPT Γ-point phonons, permittivity and Born charges with their ground state (12 atoms, 96 k-points, further k-points of its own for the field's response): 2.7 min on 16 vCPUs (Intel Xeon).", "pydefect, finite-size charge corrections, 12 runs: 2 to 3 s each on 4 vCPUs, summing to 27 s.", "Its runs, timed or not, include those on the perfect crystal, and the semilocal search for the defect's structures."]}}